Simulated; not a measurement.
{"formula": "CrTeS", "space_group": "P3m1", "property": "phonon spectrum", "method": {"name": "harmonic phonons by finite displacements in r²SCAN+rVV10", "program": "The DFT code for the forces and phonopy 4.13 for the dynamical matrices, with our own scripts for the force constants, their interpolation and the sums", "known_error": "In our tests on crystals that r²SCAN makes magnetic metals, the highest optical frequency at Γ, without any longitudinal shift, was typically 4% from the measured one and at worst 19% (12 crystals), but it gave a stable ferromagnet (hcp Co) a large imaginary mode in two programs. Those tests had phonopy's usual interpolation, and not this one, which hasn't been tested against measurement. It's least sure for the softest sound waves, which it can make too stiff or too soft, and so for the displacements, above all in layers, chains or molecules."}, "notes": ["The force constants are from frozen waves at 4 distinct wavevectors, on a superlattice that is at least 6 Å across. The softest waves were calculated again with more k-points.", "The electrons are smeared by 0.15 eV, which weakens any anomaly that comes from the Fermi surface.", "The sums over the modes are given whether or not the crystal survives to each temperature, and leave out anharmonicity, thermal expansion, the electrons' part and the spins' part.", "The k-points can move a metal's low modes far: in our tests a denser mesh raised one by half in one metal, and made a large imaginary one real in another.", "An instability that the Fermi surface causes between the calculated wavevectors could be missed, as could a weak one to a uniform strain.", "The Debye temperature is that of a Debye spectrum with the same mean frequency, and can lie far from the usual one, which rests on the sound waves.", "The values leave out spin–orbit coupling.", "The remaining notes are on the crystal's structure and ground state.", "Without a U, r²SCAN+rVV10 can turn an insulating sulfide or selenide with moments into a metal, as r²SCAN did GaV₄S₈ in our tests, though most such metals had no gap in HSE06 either.", "r²SCAN+rVV10 can give a metal moments that are too large, or that the real one lacks, and can choose the wrong order.", "r²SCAN's large moments on Cr made several metals' volumes over 5% too large in our tests."], "caution": "Some of these results are doubtful; see the notes after them.", "structure": {"cell": {"a": 3.476, "c": 6.317}, "sites": [["Cr", "1a", 0, 0, 0], ["Te", "1b", "1/3", "2/3", 0.304], ["S", "1c", "2/3", "1/3", 0.8152]], "relaxed_in": "r²SCAN+rVV10", "starting_structure": "a calculated one from the Alexandria database"}, "values": {"has_imaginary_modes": false, "highest_frequency_cm-1": 348, "optical_frequencies_at_gamma_cm-1": [115, 115, 174, 317, 317, 348], "frequencies_at_zone_boundary_cm-1": {"A": [23, 23, 48, 113, 113, 161, 318, 318, 341], "L": [83, 86, 102, 142, 150, 187, 308, 309, 323], "M": [85, 90, 101, 141, 144, 186, 309, 309, 324]}, "dispersion_cm-1": {"(ζ, 0, 0)": {"ζ = 0": [0, 0, 0, 115, 115, 174, 317, 317, 348], "ζ = 1/8*": [25, 42, 57, 117, 125, 169, 316, 317, 343], "ζ = 1/4*": [56, 71, 92, 125, 134, 175, 310, 313, 336], "ζ = 3/8*": [81, 82, 101, 136, 136, 188, 304, 310, 330], "ζ = 1/2": [85, 90, 101, 141, 144, 186, 309, 309, 324]}, "(ζ, ζ, 0)": {"ζ = 0": [0, 0, 0, 115, 115, 174, 317, 317, 348], "ζ = 1/6*": [63, 79, 97, 131, 134, 178, 306, 314, 333], "ζ = 1/4*": [82, 89, 106, 128, 161, 184, 300, 315, 324], "ζ = 1/3*": [88, 88, 107, 129, 175, 181, 299, 317, 318], "ζ = 1/2": [85, 90, 101, 141, 144, 186, 309, 309, 324]}, "(0, 0, ζ)": {"ζ = 0": [0, 0, 0, 115, 115, 174, 317, 317, 348], "ζ = 1/8*": [10, 10, 17, 115, 115, 172, 317, 317, 347], "ζ = 1/4*": [17, 17, 33, 114, 114, 168, 318, 318, 344], "ζ = 3/8*": [22, 22, 44, 113, 113, 163, 318, 318, 342], "ζ = 1/2": [23, 23, 48, 113, 113, 161, 318, 318, 341]}}, "density_of_states": {"bin_width_cm-1": 20, "percent_of_modes": [0, 1, 3, 7, 15, 8, 14, 5, 5, 8, 0, 0, 0, 0, 1, 22, 10, 1]}, "mean_frequency_cm-1": 183, "mean_frequency_by_element_cm-1": {"Cr": 202, "Te": 93, "S": 254}, "debye_temperature_of_the_mean_frequency_K": 351, "widest_gap_cm-1": 109, "branch_groups": [{"branches": 6, "range_cm-1": [0, 189], "kinetic_energy_percent": {"Te": 50, "Cr": 33, "S": 17}}, {"branches": 3, "range_cm-1": [298, 348], "kinetic_energy_percent": {"S": 65, "Cr": 35}}], "zero_point_energy_meV_per_atom": 34.0, "vibrational_free_energy_meV_per_atom": {"50 K": 33, "100 K": 29, "200 K": 10, "298 K": -19, "600 K": -152, "1000 K": -387}, "vibrational_entropy_J_per_K_mol_atoms": {"50 K": 4.0, "100 K": 11.7, "200 K": 24.4, "298 K": 33.2, "600 K": 49.9, "1000 K": 62.5}, "isochoric_heat_capacity_J_per_K_mol_atoms": {"50 K": 7.6, "100 K": 14.9, "200 K": 21.1, "298 K": 23.0, "600 K": 24.4, "1000 K": 24.8}, "isochoric_specific_heat_at_298_K_J_per_g_K": 0.326, "mean_on_site_force_constant_N_per_m": {"Cr": 150, "Te": 72, "S": 136}, "rms_displacement_along_one_axis_at_298_K_Å": {"Cr": 0.094, "Te": 0.101, "S": 0.096}, "rms_displacement_along_one_axis_at_0_K_Å": {"Cr": 0.046, "Te": 0.04, "S": 0.051}, "rms_displacement_by_axis_at_298_K_Å": {"Cr": {"c": 0.103, "perpendicular to c": 0.089}, "Te": {"c": 0.1, "perpendicular to c": 0.102}, "S": {"c": 0.112, "perpendicular to c": 0.087}}}, "ground_state": {"method": "r²SCAN+rVV10", "program": "dft", "energy_above_hull_meV_per_atom": 114, "magnetic_order": "ferromagnetic"}, "notes_on_the_results": {"notes": ["For the interpolation, each force constant is shared among its pair's periodic images, with weights that fall as the seventh power of their distance, and the shares are then adjusted to meet Born and Huang's conditions of rotational invariance and zero stress. That leaves the modes at the superlattice's own wavevectors as they were calculated.", "The zone's boundary is listed only where a wave doubles the cell. The softest mode there has 62% of its kinetic energy on Te, 24% on Cr and 14% on S, and moves the atoms mostly perpendicular to c.", "The displacements are rough, since they rest on long waves that slide layers, chains or molecules past one another.", "The forces are those of its calculated ferromagnetic order at 0 K.", "The dispersion's lines are in the reciprocal axes of the conventional cell, and run from Γ up to the wave that doubles the primitive cell. A point with * is interpolated, which is least sure for the lowest branches, and can make a real mode imaginary, or an imaginary one real. On a superlattice under 10 Å across, a low mode with * can be off by half or more, as one was in our test of HfVGe."]}, "run_times": {"this_property": ["r²SCAN+rVV10 single point, 26 runs (spin-polarised): from 30 s (3 atoms, 2,592 k-points) to 2.9 min (6 atoms, 3,456 k-points) on 16 vCPUs, summing to 30 min.", "phonopy, phonon spectrum and thermal properties from given force constants (3 atoms): 1 s on 4 vCPUs (Intel Xeon).", "phonopy, phonon spectrum and thermal properties from given force constants (3 atoms): 1 s on 1 vCPU (Intel Xeon).", "phonopy, phonon density of states from given force constants (3 atoms): 1 s on 1 vCPU (Intel Xeon).", "phonopy, phonon dispersion from given force constants (3 atoms): 1 s on 1 vCPU (Intel Xeon).", "Together these used 8.0 vCPU-hours."]}}